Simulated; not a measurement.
{"formula": "Ho4GaSbS9", "space_group": "Aea2", "property": "relaxed structure and formation energy", "method": {"name": "r²SCAN", "program": "our DFT code", "known_error": "On compounds of trivalent lanthanides with 4f in the core in our tests, it missed measured volumes by 1.5% and five formation enthalpies by 0.1 eV per atom on average. Its competing phases and elements may have used any of our builds. Put on one zero, their energies agreed within 0.13 meV per atom in nine of ten, but about one magnetic run in fifty ended in another state."}, "notes": ["A learned potential took the relaxation's first steps, and DFT finished it. No distortion of lower symmetry was looked for, except any that an order of spins or orbitals brings, so the crystal may be unstable against one.", "The values with spin–orbit coupling rest on a further run, with no atom moved. All the others leave it out.", "The hull is built from a list of measured and predicted phases of these elements, in the same method. Most of those were relaxed by a learned potential and then loosely by DFT, which in a few left the potential's cell as it was.", "A label such as Ho1 counts that element's sites, in the structure's order.", "Our list of phases has no other structure of this formula, so none was compared.", "Ho is calculated as trivalent, with its 4f electrons held in the core, so their moment and levels are left out. Its PAW file is pslibrary's, regenerated with an added f projector that was set by agreement with VASP.", "Holding 4f in the core leaves false steps in formation energy from one lanthanide to the next. The energy above the hull mostly cancels these steps. A frozen 4f shell overstates the lanthanides' contraction. In our r²SCAN tests against measured cells, insulators' volumes were typically 2% too large with Pr or Nd and 1 to 2% too small with Dy to Tm, against 0.5% too large with Y, La or Lu.", "The gap in r²SCAN is usually too narrow, but the 4f levels that are left out, above all Pr's and Tb's, can really lie inside a wide gap, and make the real one narrower still.", "Its values with spin–orbit coupling are our DFT code's without it, plus the changes that VASP finds in r²SCAN, since our DFT code can't add it with our PAW files that hold 4f electrons in the core."], "structure": {"cell": {"a": 13.445, "b": 13.798, "c": 14.046}, "sites": [["Ho", "8b", 0.0994, 0.1713, 0], ["Ho", "8b", 0.1039, 0.109, 0.4541], ["Ho", "8b", 0.1873, 0.1656, 0.7192], ["Ho", "8b", 0.189, 0.3899, 0.4923], ["Ga", "8b", 0.0899, 0.3944, 0.2271], ["Sb", "8b", 0.1144, 0.4203, 0.7632], ["S", "4a", 0, 0, 0.0086], ["S", "4a", 0, 0, 0.6333], ["S", "8b", 0.0153, 0.1926, 0.8196], ["S", "8b", 0.0696, 0.2541, 0.5748], ["S", "8b", 0.0822, 0.095, 0.2577], ["S", "8b", 0.0994, 0.4093, 0.9369], ["S", "8b", 0.1887, 0.2998, 0.1321], ["S", "8b", 0.1964, 0.4866, 0.3165], ["S", "8b", 0.244, 0.2318, 0.3877], ["S", "8b", 0.2461, 0.0577, 0.0715]], "relaxed_in": "r²SCAN", "before_relaxation": {"source": "a measured one from the Crystallography Open Database", "space_group": "Aea2", "cell": {"a": 13.427, "b": 13.756, "c": 13.954}, "sites": [["Ho", "8b", 0.1007, 0.1712, 0], ["Ho", "8b", 0.1037, 0.1108, 0.4489], ["Ho", "8b", 0.1834, 0.1655, 0.7173], ["Ho", "8b", 0.1873, 0.3903, 0.4905], ["Ga", "8b", 0.0916, 0.3942, 0.227], ["Sb", "8b", 0.1128, 0.4195, 0.7598], ["S", "4a", 0, 0, 0.0088], ["S", "4a", 0, 0, 0.6342], ["S", "8b", 0.0108, 0.1956, 0.8209], ["S", "8b", 0.0682, 0.2536, 0.574], ["S", "8b", 0.0822, 0.0946, 0.2509], ["S", "8b", 0.099, 0.4102, 0.9339], ["S", "8b", 0.1898, 0.3003, 0.1308], ["S", "8b", 0.1965, 0.4886, 0.3161], ["S", "8b", 0.2451, 0.2338, 0.3849], ["S", "8b", 0.2482, 0.0572, 0.0697]]}}, "values": {"formation_energy_eV_per_atom": -1.801, "energy_above_hull_meV_per_atom": 0, "band_gap_eV": 2.61, "gap_is_direct": false, "least_direct_gap_eV": 2.68, "density_g_per_cm3": 5.81, "volume_Å3_per_atom": 21.71, "magnetic_order_without_4f_moments": "none", "formation_energy_with_spin_orbit_eV_per_atom": -1.794, "band_gap_with_spin_orbit_eV": 2.55, "least_direct_gap_with_spin_orbit_eV": 2.61, "dimensions_of_bonding": 3, "is_polar": true, "nearest_neighbours_Å": {"Ga–S": 2.27, "Sb–S": 2.45, "Ho–S": 2.67}, "neighbours": {"Ho1": "7 S (6 at 2.71 to 2.83 and 1 at 3.40 Å) [2 more S at 3.78 to 3.85 Å]", "Ho2": "7 S (6 at 2.67 to 2.78 and 1 at 3.25 Å) [2 more S at 3.69 to 3.71 Å]", "Ho3": "8 S (6 at 2.70 to 2.85 and 2 at 3.29 to 3.61 Å)", "Ho4": "7 S at 2.68 to 2.97 Å [1 more S at 3.84 Å]", "Ga": "4 S (1 at 2.27, 2 at 2.29 and 1 at 2.31 Å) [GaS₄ tetrahedron, angles 106 to 113°]", "Sb": "4 S (2 at 2.45, 1 at 2.65 and 1 at 2.80 Å) [SbS₄, all to one side, with angles of 80 to 160°]", "S1": "4 Ho (2 at 2.72 and 2 at 2.97 Å)", "S2": "2 Ga at 2.31 Å (110° apart) and 4 Ho (2 at 3.25 and 2 at 3.61 Å)", "S3": "1 Ga at 2.27 Å and 2 Ho at 2.73 and 2.79 Å", "S4 and S9": "4 Ho at 2.67 to 2.85 Å", "S5": "2 Sb at 2.45 and 2.65 Å and 2 Ho at 2.78 and 3.29 Å", "S6": "1 Sb at 2.45 Å and 4 Ho (3 at 2.76 to 2.96 and 1 at 3.40 Å)", "S7": "1 Ga at 2.29 Å and 3 Ho (1 at 2.78, 1 at 2.83 and 1 at 2.85 Å)", "S8": "1 Ga at 2.29 Å, 1 Sb at 2.80 Å and 2 Ho at 2.81 and 2.83 Å", "S10": "4 Ho (1 at 2.68, 1 at 2.70 and 2 at 2.71 Å)"}, "shortest_distances_of_other_pairs_Å": {"Ho–Sb": 3.7, "Sb–Sb": 3.78, "Ga–Ga": 3.79, "Ho–Ga": 3.82, "Ho–Ho": 3.97}, "lowest_mixture_of_other_formulas": [{"formula": "Ho3GaS6", "space_group": "Cmc2_1", "share_of_atoms": 0.667, "formation_energy_eV_per_atom": -2.017, "structure_is_from": "the Materials Project"}, {"formula": "Ho2S3", "space_group": "Ia-3", "share_of_atoms": 0.167, "formation_energy_eV_per_atom": -2.411, "structure_is_by_analogy": true}, {"formula": "Sb2S3", "space_group": "Pnma", "share_of_atoms": 0.167, "formation_energy_eV_per_atom": -0.304, "structure_is_from": "the Materials Project"}], "energy_above_that_mixture_meV_per_atom": -4}, "measured": ["Measured at an unlisted temperature: a = 13.427 Å, b = 13.756 Å and c = 13.954 Å (Chen et al., Journal of the American Chemical Society, 2011; COD 4105844). The relaxed volume is 1.1% larger. In the measured cell, the relaxed fractional coordinates put every atom within 0.09 Å of its measured place.", "Measured: density 5.874 g/cm³ (orthorhombic, calculated from X-ray cell).", "Measured: volume 21.48 Å³/atom (293 K, diffraction)."], "notes_on_the_results": {"notes": ["Through its 7 to 8 S, each Ho shares faces with 1 to 2 Ho, edges with 4 to 6 Ho, 0 to 2 Ga and 0 to 2 Sb, and corners with 3 to 6 Ho, 1 to 2 Ga and 0 to 1 Sb. Through its 4 S, Ga shares edges with 2 Ho, and corners with 7 Ho, 1 Ga (Ga–S–Ga 110°) and 1 Sb. Through its 4 S, Sb shares edges with 4 Ho and 1 Sb, and corners with 2 Ho and 1 Ga.", "The formation energy is relative to hcp Ho (taken without spin, though weak 5d moments would lower that metal by about 20 meV per atom in r²SCAN with 4f frozen), α-Ga, rhombohedral Sb and orthorhombic S₈.", "The relaxed crystal is itself among the listed phases, one from the Materials Project, and the Materials Project or the COD lists a sample in its space group.", "No moments survive from a start with parallel spins.", "The band gap is indirect, from a point near k = (0.33, 0, 0) to the zone-boundary point k = (0, 0, 1). The least direct gap lies at a point near k = (0.33, 0, 0). Here k is in the reciprocal axes of the conventional cell.", "In VASP's r²SCAN, the gap with spin–orbit coupling is 2.56 eV, against 2.62 eV without it."]}, "run_times": {"relaxation_and_ground_state": ["The learned potential PET-OMat, first guess at the structure, which DFT may not use (60 atoms): 14 s on 4 vCPUs (AMD EPYC).", "Our DFT code, r²SCAN single point (60 atoms, 8 k-points, spin-polarised): 2.9 min on 4 vCPUs (Intel Xeon Platinum 8124M).", "Our DFT code, r²SCAN single point (60 atoms, 32 k-points): 40 s on 16 vCPUs (AMD EPYC).", "Our DFT code, r²SCAN relaxation (60 atoms, 8 k-points, 6 steps): 6 s on one H100 GPU.", "Our DFT code, r²SCAN single point with band energies, 2 runs (60 atoms, 8 k-points): 56 s (bands at 25 k-points) and 87 s (bands at 47 k-points) on 16 vCPUs (AMD EPYC)."]}}